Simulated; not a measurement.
{"formula": "VZnSn4", "space_group": "P4/mcc", "property": "relaxed structure and formation energy", "method": {"name": "r²SCAN", "program": "dft", "known_error": "On magnetic metals in our tests, it missed measured formation enthalpies by 0.08 eV per atom and volumes by 2% on average. Its competing phases and elements may have used any of our builds. Put on one zero, their energies agreed within 0.13 meV per atom in nine of ten, but about one magnetic run in fifty ended in another state."}, "notes": ["A learned potential took the relaxation's first steps, and DFT finished it. No distortion of lower symmetry was looked for, except any that an order of spins or orbitals brings, so the crystal may be unstable against one.", "The values with spin–orbit coupling rest on a further run, with no atom moved and the spins started along c. All the others leave it out.", "The hull is built from a list of measured and predicted phases of these elements, in the same method. Most of those were relaxed by a learned potential and then loosely by DFT, which in a few left the potential's cell as it was.", "In our tests the cohesive energies of 22 transition metals missed by 0.4 eV per atom on average, and a compound carries its elements' errors in proportion.", "The states at the Fermi level are averaged over about 0.1 eV.", "The formation energy is relative to bcc V, hcp Zn and grey Sn.", "Our list of phases has no other structure of this formula, so none was compared.", "r²SCAN puts grey tin, the reference for Sn, about 0.1 eV per atom too far below white tin, the metal (against the real difference in Mehl et al., arXiv:2010.07168). So a metal's formation energy can be about 0.1 eV too high for each Sn atom, as our fit to measured intermetallics also finds, with a wide scatter. That changes its energy above the hull only where elemental Sn is a competing phase."], "caution": "Some of these results are doubtful; see the notes after them.", "structure": {"cell": {"a": 6.863, "c": 5.559}, "sites": [["V", "2a", 0, 0, 0.25], ["Zn", "2c", 0.5, 0.5, 0.25], ["Sn", "8m", 0.1391, 0.3305, 0]], "relaxed_in": "r²SCAN", "before_relaxation": {"source": "a calculated one from the Alexandria database", "space_group": "P4/mcc", "cell": {"a": 6.877, "c": 5.574}, "sites": [["V", "2a", 0, 0, 0.25], ["Zn", "2c", 0.5, 0.5, 0.25], ["Sn", "8m", 0.1389, 0.3289, 0]]}}, "values": {"formation_energy_eV_per_atom": 0.097, "energy_above_hull_meV_per_atom": 149, "cohesive_energy_eV_per_atom": 3.1, "band_gap_eV": 0.0, "states_at_fermi_level_per_eV_per_atom": 0.52, "unenhanced_sommerfeld_coefficient_mJ_per_K2_per_mol_of_atoms": 1.22, "density_g_per_cm3": 7.5, "volume_Å3_per_atom": 21.82, "magnetic_order": "antiferromagnetic", "kind_of_order_is_decided_in_this_method": true, "net_moment_μB_per_formula_unit": 0.0, "formation_energy_with_spin_orbit_eV_per_atom": 0.1, "band_gap_with_spin_orbit_eV": 0.0, "states_at_fermi_level_with_spin_orbit_per_eV_per_atom": 0.52, "dimensions_of_bonding": 3, "is_polar": false, "nearest_neighbours_Å": {"V–V": 2.78, "Zn–Zn": 2.78, "V–Sn": 2.83}, "neighbours": {"V": "2 V at 2.78 Å and 8 Sn at 2.83 Å", "Zn": "2 Zn at 2.78 Å (180° apart) and 8 Sn at 3.07 Å", "Sn": "2 V at 2.83 Å, 9 Sn at 3.01 to 3.62 Å and 2 Zn at 3.07 Å"}, "lowest_mixture_of_other_formulas": [{"formula": "Sn", "share_of_atoms": 0.611}, {"formula": "VZn3", "space_group": "Pm-3m", "share_of_atoms": 0.222, "formation_energy_eV_per_atom": -0.106, "structure_is_from": "the Materials Project"}, {"formula": "V2Sn", "space_group": "I4/mmm", "share_of_atoms": 0.167, "formation_energy_eV_per_atom": -0.17, "structure_is_from": "OQMD"}], "energy_above_that_mixture_meV_per_atom": 149}, "notes_on_the_results": {"notes": ["In a separate calculation of its elastic constants at 0 K, a strain lowered the structure's energy, so it came out mechanically unstable. These values are for it undistorted.", "Only some starts reach its moments, and DFT often gives such a metal moments that the real one lacks, so this one's may not be real."]}, "run_times": {"relaxation_and_ground_state": ["The learned potential PET-OMat, first guess at the structure, which DFT may not use (12 atoms): 13 s on 4 vCPUs (Intel Xeon).", "r²SCAN single point, 10 runs (12 atoms): from 10 s (192 k-points, light settings) to 46 s (160 k-points, spin-polarised, light settings) on 4 vCPUs, summing to 3.8 min.", "r²SCAN single point, 7 runs (24 atoms, spin-polarised, light settings): from 8 s to 36 s (both of those: 80 k-points) on 16 vCPUs, summing to 2.2 min.", "r²SCAN relaxation, 6 runs (12 atoms): from 9 s (350 k-points, 4 steps) to 59 s (144 k-points, spin-polarised, 7 steps) on 16 vCPUs, summing to 3.0 min.", "r²SCAN single point with band energies (12 atoms, 350 k-points, bands at 90 k-points, spin-polarised): 46 s on 16 vCPUs (Intel Xeon).", "r²SCAN single point with density of states (12 atoms, 108 k-points, 864-point k-mesh for the density of states, spin-polarised): 46 s on 16 vCPUs (Intel Xeon).", "r²SCAN+SOC single point with density of states (12 atoms, 108 k-points, 864-point k-mesh for the density of states): 85 s on 16 vCPUs (Intel Xeon).", "Together these used 2.4 vCPU-hours."]}}